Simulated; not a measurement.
{"formula": "CaMnOSe", "space_group": "Pnma", "property": "refractive index and optical absorption", "method": {"name": "r²SCAN by independent particles, moved to HSE06's gap, without excitons, local fields, phonons or spin–orbit coupling", "program": "dft", "known_error": "We have no test on magnets, and in our tests on 54 other crystals with direct gaps over 1.2 eV, it missed the refractive index measured below the gap by 3% on average."}, "notes": ["In a magnet one shift for all transitions is crude, and those within an ion's own shell, which colour many such crystals, are missing.", "The onsets share the error of HSE06's gap. In our tests on 44 magnetic insulators of 3d metals, HSE06 missed the measured gap, mostly an edge of absorption, by 0.7 eV on average, and was usually too wide.", "The remaining notes are on the crystal's structure and ground state.", "r²SCAN can choose the wrong magnetic order, or give one to a crystal that really has none."], "caution": "Some of these results are doubtful; see the notes after them.", "structure": {"cell": {"a": 5.948, "b": 3.881, "c": 13.531}, "sites": [["Ca", "4c", 0.2455, 0.25, 0.0872], ["Mn", "4c", 0.1339, 0.25, 0.7996], ["O", "4c", 0.3047, 0.25, 0.6763], ["Se", "4c", 0.2407, 0.25, 0.4121]], "relaxed_in": "r²SCAN", "starting_structure": "a calculated one from the Open Quantum Materials Database"}, "values": {"refractive_index_at_long_wavelengths": 2.22, "electronic_permittivity": 4.92, "refractive_index_at_589_nm": 2.34, "refractive_index_at_589_nm_by_polarisation": {"along a": 2.28, "along b": 2.43, "along c": 2.3}, "birefringence_at_long_wavelengths": 0.101, "birefringence_at_589_nm": 0.142, "abbe_number": 13, "onset_of_direct_absorption_at_1_per_μm_eV": 3.35, "onset_above_band_gap_eV": 0.11, "onset_of_direct_absorption_at_10_per_μm_eV": 3.64, "direct_absorption_at_589_nm_per_μm": 0, "efficiency_of_an_ideal_solar_cell_0.5_μm_thick_by_direct_absorption_percent": 2.0}, "ground_state": {"method": "r²SCAN", "program": "dft", "energy_above_hull_meV_per_atom": 0, "magnetic_order": "antiferromagnetic"}, "notes_on_the_results": {"notes": ["Every transition is moved up by 0.66 eV, which makes the least direct gap 3.24 eV, as in HSE06. That is also its band gap.", "The transition across r²SCAN's least direct gap is weak: its Kane energy 2|p|²/m is 0.03 eV, as a mean over polarisations (0.00 along a, 0.00 along b and 0.08 along c). The first transition at that point whose mean Kane energy is 1 eV or more lies 0.10 eV higher.", "Some polarisation reaches 1 per μm at 3.32 eV, and at 3.49 eV all of them do, a spread of 0.17 eV. By axis, it is first reached at 3.49 eV along a, 3.32 eV along b and 3.39 eV along c.", "Up to 10 eV, the mean ε₂, smoothed by 0.1 eV, has peaks of 4.8 at 4.6 eV, 6.8 at 6.2 eV and 5.7 at 7.9 eV.", "The order of its spins splits polarisations that the given structure makes alike, so the spread of the onsets is unsure, and the birefringence may owe something to that order.", "The remaining notes are on the crystal's structure and ground state.", "Without a U, the gap in r²SCAN of a compound with moments on an open d shell can be several times too narrow."]}, "run_times": {"this_property": ["HSE06 single point with band energies (32 atoms, 16 k-points, bands at 5 k-points, spin-polarised): 90 s on 32 vCPUs (AMD EPYC).", "r²SCAN single point with independent-particle optics (32 atoms, 64 k-points, 389 bands, k·p interpolation between the k-points, spin-polarised): 4.4 min on 16 vCPUs (AMD EPYC).", "r²SCAN single point with independent-particle optics (32 atoms, 64 k-points, 1 k-point for the optics, 137 empty bands, spin-polarised): 94 s on 16 vCPUs (AMD EPYC).", "Together these used 2.4 vCPU-hours."]}}